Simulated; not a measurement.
{"material": "amorphous As₅Se₆₈S₂₇", "nominal_atomic_percent": {"As": 5.0, "S": 27.0, "Se": 68.0}, "how_its_cells_were_made": "A learned potential (a NEP) cooled 6 melts of about 100 atoms (starting temperature 1200 K) at 0.7 K/ps, under 0.3 GPa, and another, PET-MAD, annealed them. VASP, in r²SCAN+rVV10 without spin, then relaxed each glass's atoms and volume at 0 K. The melts were cooled under a load, which was chosen to bring six trial glasses near their measured densities. So fast a quench leaves more disorder than a real glass has, and the composition may really crystallise or unmix.", "cell": "Number 4 of 6. One cell's values scatter about the glass's.", "atoms_in_the_cell": {"As": 6, "S": 27, "Se": 69}, "structure": {"method": "A learned potential's quench, last relaxed in r²SCAN+rVV10 by our DFT code.", "cubic_cell_side_angstrom": 14.479, "positions_angstrom": {"As": [[5.01, 3.41, 2.5], [0.3, 10.84, 11.48], [10.94, 5.21, 3.59], [11.01, 4.86, 7.35], [7.1, 2.86, 14.34], [11.66, 2.53, 1.44]], "S": [[2.34, 3.6, 11.81], [11.18, 2.1, 12.62], [8.28, 7.86, 7.5], [11.96, 1.0, 3.11], [3.68, 9.27, 2.41], [9.93, 3.77, 2.16], [1.5, 0.16, 11.67], [5.9, 4.55, 0.74], [4.97, 11.16, 14.11], [9.98, 7.06, 2.67], [0.53, 4.59, 11.84], [5.91, 12.5, 12.84], [6.83, 10.45, 6.21], [12.28, 6.76, 12.43], [9.76, 2.28, 11.2], [10.75, 9.22, 5.07], [3.68, 8.92, 6.96], [6.84, 2.11, 3.12], [8.72, 4.08, 11.41], [3.56, 0.55, 8.64], [9.25, 13.82, 8.73], [6.27, 6.81, 3.11], [13.12, 13.38, 13.15], [8.94, 6.27, 13.67], [10.18, 11.64, 12.09], [9.29, 7.97, 4.36], [8.53, 6.86, 9.23]], "Se": [[14.02, 14.29, 0.53], [8.59, 8.27, 0.09], [11.04, 5.73, 13.96], [14.45, 2.11, 6.26], [9.32, 9.73, 11.22], [7.38, 11.83, 4.55], [12.09, 1.94, 6.1], [14.07, 5.36, 8.43], [9.4, 13.21, 6.65], [11.89, 8.07, 6.56], [3.45, 9.51, 9.12], [8.81, 4.68, 6.3], [1.72, 8.89, 3.29], [3.03, 5.53, 6.97], [4.79, 7.38, 13.44], [13.16, 5.43, 2.63], [5.2, 8.56, 3.9], [2.81, 11.3, 13.94], [13.78, 0.36, 11.64], [5.01, 6.74, 11.19], [0.07, 12.41, 1.76], [9.03, 0.79, 5.43], [2.04, 1.8, 13.08], [5.47, 8.76, 10.08], [2.51, 7.2, 14.11], [3.62, 10.79, 5.77], [7.6, 9.31, 12.7], [3.71, 12.86, 8.83], [7.69, 3.12, 7.65], [9.42, 11.71, 1.3], [11.24, 14.02, 9.67], [14.13, 5.47, 4.78], [6.06, 12.65, 9.14], [2.26, 0.99, 3.17], [4.07, 3.61, 7.78], [8.27, 10.15, 7.85], [14.06, 9.02, 10.09], [11.36, 10.41, 1.71], [0.73, 14.38, 6.06], [2.38, 9.79, 12.13], [1.51, 10.8, 4.78], [9.97, 0.06, 3.43], [7.67, 10.69, 2.45], [4.38, 0.99, 10.69], [5.3, 1.24, 14.24], [11.65, 11.82, 10.44], [6.53, 0.31, 10.2], [2.62, 5.98, 1.62], [0.36, 13.49, 8.2], [1.63, 3.92, 0.83], [12.71, 11.74, 3.09], [6.71, 3.4, 12.02], [0.83, 2.77, 2.72], [11.3, 2.62, 8.23], [13.76, 7.9, 13.61], [0.35, 9.9, 8.04], [3.57, 1.95, 4.97], [13.8, 3.72, 10.23], [1.69, 6.3, 8.75], [5.57, 5.05, 4.27], [13.39, 11.72, 7.66], [10.66, 6.21, 9.38], [13.38, 10.19, 13.37], [10.36, 1.09, 14.47], [6.07, 4.3, 8.83], [4.93, 0.1, 5.31], [6.88, 13.94, 14.17], [14.01, 7.67, 5.55], [5.98, 0.12, 3.15]]}}, "density": {"method": "The volume that VASP's r²SCAN+rVV10 gave after the learned potential's quench.", "known_error": "It was about 4% under the measured density in 32 chalcogenide glasses and films.", "g_per_cm3": 3.7}, "thermal_conductivity": {"method": "Calculated by the harmonic theory of Allen and Feldman, in r²SCAN+rVV10 without spin, by our plane-wave PAW DFT code. That relaxed the cell's atoms again at its volume, to 0.003 eV/Å, and found its force constants by perturbation theory, at 300 eV and Γ. They were interpolated to 4×4×4 wavevectors, with the long-ranged forces of the Born charges. A mode's diffusivity sums its couplings to the others by the heat flux, and we gave that sum's delta function a Gaussian's standard deviation of 0.38 meV, which is four spacings of the lower half of the modes. The modes have Bose–Einstein statistics, and the structure is frozen at every temperature. Anharmonicity, the long free paths of sound waves, any electrons' heat and a film's interfaces are left out.", "known_error": "It usually reads low, and it failed its check on changes. For about 35 chalcogenide glasses and films at room temperature, it gave a median of about 0.75 of the measured value, and 0.6 to 1.15 for eight in ten. Most bulk selenides read about 0.7, as did Ge₂Sb₂Te₅, the best-measured film, while one laboratory's films and two Te-rich glasses mostly read high. It followed the changes among bulk Ge–Ga–Se glasses, but among like tellurides it did worse than assuming none. Other temperatures are unchecked, and many such glasses soften or crystallise below 600 K.", "cautions": ["Some of these results are doubtful; see the notes after them."], "at_300_k_w_per_m_k": 0.14, "along_x_y_and_z_at_300_k_w_per_m_k": [0.13, 0.133, 0.157], "by_temperature_w_per_m_k": {"100 K": 0.131, "150 K": 0.136, "200 K": 0.138, "250 K": 0.139, "300 K": 0.14, "400 K": 0.14, "500 K": 0.141, "600 K": 0.141}, "notes_on_the_results": {"cautions": ["In this cell, some interpolated modes away from Γ are imaginary, and are left out."]}}, "dielectric_response": {"method": "Perturbation theory in r²SCAN+rVV10 by our DFT code, on one shifted k-point, with the ions' part from the harmonic modes at Γ. One soft mode can dominate that part in a cell.", "known_error": "These weren't checked against measurements, and defect levels in a quenched cell's gap can inflate them. In 99 chalcogenide cells the electronic constant was a median 6% above that of a method in VASP, and the static one 9%.", "electronic_dielectric_constant": 6.73, "static_dielectric_constant": 7.8, "mean_born_charges_e": {"As": 1.58, "S": -0.31, "Se": -0.02}}, "run_times": ["r²SCAN+rVV10 relaxation, perturbation theory with a field and Allen–Feldman sums in our DFT code (102 atoms): 1,224 s on 16 vCPUs (AMD EPYC)."]}